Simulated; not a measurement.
{"formula": "Na2Li(NH2)3", "space_group": "P4_2/m", "property": "point defect", "of": {"defect": "Na vacancy", "site": ["Na", "2a", 0, 0, 0]}, "method": {"name": "HSE06 supercell at one k-point, with the atoms held where r²SCAN left them after a search in PBEsol, and corrected for its size", "program": "VASP 6.6.1, with our DFT code for the band gap and the permittivities, and pydefect 0.10.1 for the correction", "known_error": "This sort of defect wasn't checked systematically, but donors' levels deeper than 0.1 eV were 0.3 eV from measured ones on average, and anion vacancies' 0.5 eV; it binds localised holes less deeply than our study in r²SCAN, by up to 2 eV in the widest gaps."}, "notes": ["The remaining notes are on the crystal's structure and ground state.", "The gap in r²SCAN is typically 20 to 30% too narrow, by our tests."], "caution": "Some of these results are doubtful; see the notes after them.", "structure": {"cell": {"a": 6.2, "c": 10.866}, "sites": [["Na", "2a", 0, 0, 0], ["Na", "2f", 0.5, 0.5, 0.25], ["Na", "4i", 0, 0.5, 0.1425], ["Li", "4j", 0.3578, 0.3473, 0], ["N", "4j", 0.2742, 0.6607, 0], ["N", "8k", 0.2015, 0.7236, 0.3389], ["H", "8k", 0.0557, 0.6554, 0.3586], ["H", "8k", 0.1652, 0.1627, 0.2266], ["H", "8k", 0.2432, 0.3082, 0.4263]], "relaxed_in": "r²SCAN", "starting_structure": "a calculated one from the Materials Project"}, "values": {"host_band_gap_eV": 3.99, "stable_charges": [0, -1], "further_charges_may_be_stable": true, "transition_levels": [{"charges": "0/-1", "above_valence_band_eV": null, "below_conduction_band_eV": null}]}, "ground_state": {"method": "r²SCAN", "program": "our DFT code", "energy_above_hull_meV_per_atom": 0, "magnetic_order": "none"}, "notes_on_the_results": {"notes": ["Charges from +1 to −1 were calculated, in a supercell of 96 atoms whose images lie 8.8 Å apart. There, at one mean-value k-point, away from Γ, VASP relaxed seven defect structures with PBEsol, and then, with r²SCAN, the best at each charge that the defect held. A relaxation stops, often at its first step in the second functional, once it is predicted to gain under 4 meV more in the first or 8 meV in the second, and that gain is counted. One that runs out of steps may have up to 50 meV left. The size correction (after Kumagai and Oba) uses a static permittivity of 14.7 to 16.1 by axis. Of two sites it is on the one that is lowest at a charge of −1, by 0.07 eV in PBEsol. Its other charges were started only there, and on another site its levels may differ.", "VASP then ran HSE06 on two of the defect's structures and on the perfect cell, with the atoms held. Those are the states that were stable in r²SCAN or might become so, and the hybrid hasn't tested any other charge. The valence-band top is the perfect cell's highest level, moved by r²SCAN's step from its k-point to the true top, and the gap of 4.0 eV is HSE06's by our DFT code.", "As the Fermi level rises through the gap, the defect's charge goes from 0 to −1. (0/−1) isn't settled: at a charge of 0, the study in r²SCAN, with self-interaction taken out, traps its hole, and the hybrid binds it less than that study does, and by under 0.6 eV if at all, on a structure from that study. It isn't known whether the defect can turn positive.", "Counting from the valence-band top, the study from r²SCAN's energies, in the same gap, has (0/−1) at 1.33 eV. That study's energy at a charge of 0 isn't plain r²SCAN's, whose self-interaction tends to spread a carrier. The trapped hole's energy is taken from its orbital, as calculated in the same structure without that carrier.", "At a charge of −1, its 12 nearest H (at first 2.56 to 2.85 Å away) move by 0.1 to 0.3 Å inwards, its 6 nearest N (at first 2.70 to 2.75 Å away) move about 0.15 Å outwards, and its 2 nearest Li (at first 3.09 Å away) move by under 0.05 Å on average.", "With self-interaction taken out, the study in r²SCAN traps a hole 1.33 eV from the valence-band top, at a charge of 0. Methods can differ by half an eV or more on such a carrier, even on one structure.", "It didn't settle on every site, so a lower one may have been missed.", "These further numbers aren't settled. A state at a charge of 0 isn't counted, since a carrier is bound less than in r²SCAN with its self-interaction taken out. If it is counted, then by HSE06's own states, at 0 and −1, (0/−1) lies 0.38 eV above the valence-band top.", "No starting structure put a second hole into the first one's distortion, so a state with two may lie lower than any here, which would deepen its level or add one.", "The study in r²SCAN has these doubts, which the hybrid hasn't tested. With the Fermi level at the valence-band top, Li on Na's site and a distant vacancy of Li together cost 1.0 eV less, so there this vacancy may turn into such a pair.", "HSE06 often makes so wide a gap too narrow, by a few tenths of an eV or, in the widest, by over 2 eV, so levels may lie further from one edge or both than is given, and one just inside the true gap may be missed."]}, "run_times": {"this_property": ["Our DFT code, r²SCAN single point (48 atoms, 36 k-points): 14 s on 4 vCPUs (Intel Xeon).", "Our DFT code, HSE06 single point with band energies (48 atoms, 18 k-points, bands at 1 k-point): 89 s on 16 vCPUs (Intel Xeon).", "Our DFT code, r²SCAN single point with band energies (48 atoms, 75 k-points, bands at 4 k-points): 7 s on 16 vCPUs (Intel Xeon).", "Our DFT code, r²SCAN DFPT Γ-point phonons, permittivity and Born charges with their ground state (48 atoms, 36 k-points, further k-points of its own for the field's response): 76 s on 16 vCPUs (AMD EPYC).", "pydefect, finite-size charge corrections, 10 runs: 2 to 5 s each on 4 vCPUs, summing to 27 s.", "Its runs, timed or not, include those on the perfect crystal, and the semilocal search for the defect's structures."]}}